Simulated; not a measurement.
{"formula": "Zr2CoPd", "space_group": "C2/m", "property": "orbital make-up of the electronic states", "method": {"name": "r²SCAN, with Löwdin's projections of the states", "program": "our DFT code", "known_error": "In our tests on 61 crystals, our DFT code and VASP agreed within 0.05 eV on a centre and 1 point on a share nine times in ten, but another choice of orbitals often changes a share by 10 to 60% of itself, and typically moves a centre by 0.1 eV, or by 0.3 for an early metal's d and 0.7 for a metal's p."}, "notes": ["Our DFT code projects the states on free atoms' orbitals, made orthogonal by Löwdin's method, and our own script averages over energy, so counts and shares are approximate.", "A shell's centre is the mean energy of the middle 80% of its filled states, over all its element's atoms, and its marks are the means around their 10% and 90% points. Its count includes its share of the bonds, so a formally empty shell has one too.", "Energies are from the Fermi level, and states are counted down to −12 eV, or −17 for Zr 4d. A shell may have gaps between its marks, so its centre is a mean and needn't be a level. Weight in a distant band can pull a mark far out, and the centre too.", "Densities of states are of both spins, and are converged to about 5%, except beside narrow peaks and in dips. Those at the Fermi level are averaged over about 0.1 eV, so beside a steep edge they take in its tail.", "The rest of the states lies in shells that aren't named, such as most elements' outer s, or in no orbital, as between the atoms. Most metals' empty p shells aren't projected on, so their neighbours' counts and shares take in part of that weight.", "The remaining notes are on the crystal's structure and ground state.", "r²SCAN puts the magnetic metals Cr, Fe and Co too low in energy beside many of their compounds, so one that has been made can seem unstable, most of all where that element is among its competing phases.", "r²SCAN can give a metal moments that are too large, or that the real one lacks, and can choose the wrong order."], "values": {"filled_shells": {"Zr 4d": {"electrons_per_atom": 3.0, "centre_eV": -2.2, "lower_mark_eV": -4.4, "upper_mark_eV": -0.3}, "Co 3d": {"electrons_per_atom": 7.8, "centre_eV": -2.07, "lower_mark_eV": -3.3, "upper_mark_eV": -1.1}, "Pd 4d": {"electrons_per_atom": 9.2, "centre_eV": -3.75, "lower_mark_eV": -4.7, "upper_mark_eV": -2.2}}, "states_at_the_fermi_level_per_eV_per_atom": 0.51, "mean_states_per_eV_per_atom_in_ranges_from_the_fermi_level": {"−1.5 to 0 eV": 0.87, "−0.3 to 0 eV": 0.77, "0 to 0.3 eV": 0.48, "0 to 1.5 eV": 0.86}, "shares_at_the_fermi_level_percent": {"Zr 4d": 58, "Co 3d": 14, "Pd 4d": 4, "the rest": 24}, "states_at_the_fermi_level_per_eV_per_atom_of_its_element": {"Zr 4d": 0.6, "Co 3d": 0.29, "Pd 4d": 0.088}}, "structure": {"cell": {"a": 13.149, "b": 3.216, "c": 8.653, "beta": 129.73}, "sites": [["Zr", "4i", 0.1337, 0, 0.2418], ["Zr", "4i", 0.1466, 0, 0.787], ["Co", "4i", 0.4122, 0, 0.0361], ["Pd", "4i", 0.4105, 0, 0.5395]], "relaxed_in": "r²SCAN", "starting_structure": "a guess, made by putting other elements into another crystal's structure, and relaxing or resizing it with learned potentials"}, "ground_state": {"method": "r²SCAN", "program": "our DFT code", "energy_above_hull_meV_per_atom": 4, "magnetic_order": "antiferromagnetic"}, "notes_on_the_results": {"notes": ["Within 1.5 eV of the Fermi level the density of states, per eV and atom and averaged over about 0.1 eV, is highest (1.73) at the lower end of that range. Within 1.5 eV of the Fermi level it is lowest (0.46) at +0.10 eV."]}, "run_times": {"this_property": ["Our DFT code, r²SCAN single point with density of states (8 atoms, 12×12×12 k-mesh, 22×22×22 k-mesh for the density of states, spin-polarised): 10 min on 32 vCPUs (AMD EPYC).", "Our DFT code, r²SCAN single point with density of states (8 atoms, 12×12×12 k-mesh, 22×22×22 k-mesh for the density of states, spin-polarised): 12 min on 16 vCPUs (AMD EPYC).", "Together these used 8.6 vCPU-hours."]}}